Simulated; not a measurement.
{"formula": "CuIn2PS2", "space_group": "I-4m2", "property": "point defect", "of": {"defect": "P on S's site"}, "method": {"name": "HSE06 supercell at one k-point, with the atoms held where r²SCAN left them after a search in PBEsol, and corrected for its size", "program": "VASP 6.6.1, with our DFT code for the band gap and the permittivities, our DFT code for the step to the valence-band top, and pydefect 0.10.1 for the correction", "known_error": "This sort of defect wasn't checked systematically, but donors' levels deeper than 0.1 eV were 0.3 eV from measured ones on average, and anion vacancies' 0.5 eV; it binds localised holes less deeply than our study in r²SCAN, by up to 2 eV in the widest gaps. Any check of this hybrid's levels against measurement, here or in the notes, used r²SCAN's step from the supercell's highest filled level to the valence-band top. None was repeated with the hybrid's own step, which is used here. That step is calculated in our DFT code, and is taken to be the same in VASP."}, "notes": ["Charges from +1 to −1 were calculated, in a supercell of 54 atoms whose images lie 12.0 Å apart. There, at one mean-value k-point, away from Γ, VASP relaxed nine defect structures with PBEsol, and then, with r²SCAN, the best at each charge that the defect held. A relaxation stops, often at its first step in the second functional, once it is predicted to gain under 4 meV more in the first or 8 meV in the second, and that gain is counted. One that runs out of steps may have up to 50 meV left. The size correction (after Kumagai and Oba) uses a static permittivity of 11.1 to 11.8 by axis, from our DFT code's perturbation theory with r²SCAN. That functional gives this crystal a direct gap of only 0.22 eV, so the permittivity is a rough one, from a coarse k-mesh that avoids the points of high symmetry.", "Only the nearest neighbours are listed, so longer bonds may be left out.", "The remaining notes are on the crystal's structure and ground state.", "r²SCAN puts Cu's and Ag's filled d levels too high, so such a compound's gap is typically 0.6 to 1.1 eV too narrow, and can close."], "values": {"host_band_gap_eV": 0.98, "stable_charges": [0, -1], "further_charges_may_be_stable": true, "transition_levels": [{"charges": "0/-1", "above_valence_band_eV": 0.61, "below_conduction_band_eV": 0.36}]}, "structure": {"cell": {"a": 4.039, "c": 16.707}, "sites": [["Cu", "2a", 0, 0, 0], ["In", "4e", 0, 0, 0.3409], ["P", "2c", 0, 0.5, 0.25], ["S", "4f", 0, 0.5, 0.5699]], "relaxed_in": "r²SCAN", "starting_structure": "a calculated one, made by putting other elements into a structure from the Materials Project or the Crystallography Open Database and relaxing it with the learned potential PET-OMat"}, "ground_state": {"method": "r²SCAN", "program": "our DFT code", "energy_above_hull_meV_per_atom": 16, "magnetic_order": "none"}, "notes_on_the_results": {"notes": ["VASP then ran HSE06 on three of the defect's structures and on the perfect cell, with the atoms held. Those are the states that were stable in r²SCAN or might become so, and the hybrid hasn't tested any other charge. The valence-band top is the perfect cell's highest level, moved by HSE06's own step from its k-point to the true top, and the gap of 1.0 eV is HSE06's by our DFT code. The step from the perfect cell's highest filled level to the valence-band top is 0.20 eV, by two HSE06 runs in our DFT code on r²SCAN's structures: the perfect supercell at its one k-point, and the crystal's own cell on a k-mesh. Having only one k-point shifts that level, usually downwards through the exact exchange, and counting the step from it cancels that error.", "As the Fermi level rises through the gap, the defect's charge goes from 0 to −1. (0/−1) lies 0.61 eV above the valence-band top and 0.36 eV below the conduction-band bottom. No positive state was found to be stable in the gap (but no starting structure put a second hole into the first one's distortion).", "Counting from the valence-band top, the study from r²SCAN's energies, in the same gap, has (0/−1) at 0.56 eV. That study's energy at a charge of 0 isn't plain r²SCAN's, whose self-interaction tends to spread a carrier. The trapped hole's energy is taken from its orbital, as calculated in the same structure without that carrier. Not all of that study's levels are settled.", "At a charge of −1, it has 2 Cu at 2.25 Å and 2 In at 2.47 Å, where S had 2 Cu at 2.33 Å and 2 In at 2.51 Å. At a charge of 0, with one unpaired electron and 66% of the atoms' spin on one P and two Cu, it has 2 Cu at 2.30 Å and 2 In at 2.50 Å, where S had 2 Cu at 2.33 Å and 2 In at 2.51 Å.", "With self-interaction taken out, the study in r²SCAN traps a hole 0.56 eV from the valence-band top, at a charge of 0. Methods can differ by half an eV or more on such a carrier, even on one structure."]}, "run_times": {"this_property": ["Our DFT code, r²SCAN single point (6 atoms, 64 k-points): 7 s on 4 vCPUs (AMD EPYC).", "Our DFT code, HSE06 single point with band energies, 2 runs (6 atoms, 147 k-points): 39 s (bands at 1 k-point) and 53 s (bands at 3 k-points) on 16 vCPUs (AMD EPYC).", "Our DFT code, HSE06 single point (6 atoms, 147 k-points): 48 s on 16 vCPUs (Intel Xeon).", "Our DFT code, r²SCAN single point with band energies (6 atoms, 147 k-points, bands at 4 k-points): 7 s on 4 vCPUs (AMD EPYC).", "Our DFT code, r²SCAN DFPT permittivity and Born charges with their ground state (6 atoms, 64 k-points): 2.6 min on 4 vCPUs (AMD EPYC).", "Our DFT code, r²SCAN DFPT Γ-point phonons with their ground state (6 atoms, 64 k-points): 11 min on 4 vCPUs (AMD EPYC).", "pydefect, finite-size charge corrections, 15 runs: 2 to 3 s each on 4 vCPUs, summing to 33 s.", "Our DFT code, HSE06 single point of the perfect supercell for the step to the valence-band top (54 atoms, 1 k-point): 49 s on 16 vCPUs (Intel Xeon).", "Our DFT code, HSE06 single point with band edges for the step to the valence-band top (6 atoms, 147 k-points): 52 s on 16 vCPUs (Intel Xeon).", "Its runs, timed or not, include those on the perfect crystal, and the semilocal search for the defect's structures."]}}